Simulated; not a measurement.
{"formula": "BaCu2P2Se6", "space_group": "P-1", "property": "Bader charges", "method": {"name": "r²SCAN+rVV10, with Bader's analysis of the density", "program": "our DFT code", "known_error": "In our tests on over 100 crystals, our DFT code's and VASP's mean charges of an element differed by 0.01 e in the median, and by about 0.3 e at most, in perchlorates, where our DFT code's match a calculation with all the electrons."}, "notes": ["Sites are numbered by element in the order of the structure's list, and are given only where an element's atoms differ by 0.05 e or more.", "A Bader charge is not an oxidation state: in a salt it's usually smaller, and in an alloy it also counts how the atoms share the space.", "Our own script averages the atoms' charges, and gives any maximum of the density on a bond between two like atoms of a non-metal or metalloid to those atoms.", "The remaining notes are on the crystal's structure and ground state.", "r²SCAN+rVV10 puts Cu's and Ag's filled d levels too high, so such a compound's gap is typically 0.6 to 1.1 eV too narrow, and can close."], "values": {"mean_charges_e": {"Ba": 1.51, "Cu": 0.36, "P": 0.4, "Se": -0.5}, "charges_of_unlike_sites_e": {"Se1": -0.49, "Se2": -0.44, "Se3": -0.58}, "mean_basin_volumes_Å3": {"Ba": 29.4, "Cu": 14.8, "P": 15.0, "Se": 31.9}}, "structure": {"cell": {"a": 6.338, "b": 6.912, "c": 7.337, "alpha": 101.7, "beta": 106.45, "gamma": 105.33}, "sites": [["Ba", "1a", 0, 0, 0], ["Cu", "2i", 0.1659, 0.9255, 0.5514], ["P", "2i", 0.111, 0.4696, 0.6348], ["Se", "2i", 0.1386, 0.6731, 0.2402], ["Se", "2i", 0.2857, 0.2625, 0.5156], ["Se", "2i", 0.3554, 0.7975, 0.8164]], "relaxed_in": "r²SCAN+rVV10", "starting_structure": "a calculated one from the Alexandria database"}, "ground_state": {"method": "r²SCAN+rVV10", "program": "our DFT code", "energy_above_hull_meV_per_atom": 107, "magnetic_order": "none"}, "run_times": {"this_property": ["Our DFT code, r²SCAN+rVV10 single point with Bader charges (11 atoms, 150 k-points): 20 s on 16 vCPUs (AMD EPYC)."]}}